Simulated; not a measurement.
{"formula": "Te2S3Cl", "space_group": "P-1", "property": "orbital make-up of the electronic states", "method": {"name": "r²SCAN+rVV10, with Löwdin's projections of the states", "program": "our DFT code", "known_error": "In our tests on 61 crystals, our DFT code and VASP agreed within 0.05 eV on a centre and 1 point on a share nine times in ten, but another choice of orbitals often changes a share by 10 to 60% of itself, and typically moves a centre by 0.1 eV, or by 0.3 for an early metal's d and 0.7 for a metal's p."}, "notes": ["Our DFT code projects the states on free atoms' orbitals, made orthogonal by Löwdin's method, and our own script averages over energy, so counts and shares are approximate.", "A shell's centre is the mean energy of the middle 80% of its filled states, over all its element's atoms, and its marks are the means around their 10% and 90% points. Its count includes its share of the bonds, so a formally empty shell has one too.", "Energies are from the valence-band top, and states are counted down to −17 eV. A shell may have gaps between its marks, so its centre is a mean and needn't be a level. Weight in a distant band can pull a mark far out, and the centre too.", "The shares of the highest filled and the lowest empty state are means over any states that are degenerate with them. Those within 0.3 eV can differ, since a flatter band nearby can outweigh that state.", "The rest of the states lies in shells that aren't named, such as most elements' outer s, or in no orbital, as between the atoms.", "These states are calculated without spin–orbit coupling, which would split Te 5p.", "The remaining notes are on the crystal's structure and ground state.", "The gap in r²SCAN+rVV10 is typically 20 to 30% too narrow, by our tests."], "structure": {"cell": {"a": 6.224, "b": 6.98, "c": 8.363, "alpha": 95.57, "beta": 109.83, "gamma": 103.47}, "sites": [["Te", "2i", 0.0606, 0.0841, 0.2219], ["Te", "2i", 0.2865, 0.6575, 0.2242], ["S", "2i", 0.0743, 0.6062, 0.8192], ["S", "2i", 0.2779, 0.1353, 0.0229], ["S", "2i", 0.434, 0.6183, 0.5299], ["Cl", "2i", 0.2823, -0.0038, 0.6365]], "relaxed_in": "r²SCAN+rVV10", "starting_structure": "a calculated one from the Alexandria database"}, "values": {"filled_shells": {"Te 5s": {"electrons_per_atom": 1.9, "centre_eV": -11.3, "lower_mark_eV": -15.5, "upper_mark_eV": -4.7}, "Te 5p": {"electrons_per_atom": 3.3, "centre_eV": null, "lower_mark_eV": null, "upper_mark_eV": -0.8}, "S 3p": {"electrons_per_atom": 4.4, "centre_eV": -3.2, "lower_mark_eV": null, "upper_mark_eV": -0.9}, "Cl 3p": {"electrons_per_atom": 5.5, "centre_eV": -2.62, "lower_mark_eV": -4.9, "upper_mark_eV": -1.5}}, "shares_within_0.3_eV_of_the_valence_band_top_percent": {"S 3p": 62, "Te 5p": 28, "Cl 3p": 5, "Te 5s": 3, "the rest": 2}, "shares_within_0.3_eV_of_the_conduction_band_bottom_percent": {"Te 5p": 51, "S 3p": 35, "Cl 3p": 2, "Te 5s": 2, "the rest": 11}, "shares_of_the_highest_filled_state_percent": {"S 3p": 53, "Te 5p": 35, "Cl 3p": 5, "Te 5s": 4, "the rest": 2}, "shares_of_the_lowest_empty_state_percent": {"Te 5p": 48, "S 3p": 37, "Te 5s": 2, "Cl 3p": 2, "the rest": 12}}, "ground_state": {"method": "r²SCAN+rVV10", "program": "our DFT code", "energy_above_hull_meV_per_atom": 32, "magnetic_order": "none"}, "notes_on_the_results": {"notes": ["Part of Te 5p lies far down, among the s bands, which pull its lower mark down to −10.3 eV, and can pull its centre too, which comes out at −4.05 eV, so neither is given as a value.", "Part of S 3p lies far down, among the s bands, which pull its lower mark down to −7.1 eV, so that isn't given as a value."]}, "run_times": {"this_property": ["Our DFT code, r²SCAN+rVV10 single point with density of states (12 atoms, 80 k-points, 630-point k-mesh for the density of states): 23 s on 16 vCPUs (AMD EPYC)."]}}